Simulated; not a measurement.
{"formula": "AgP2O6", "space_group": "Cmcm", "property": "altermagnetism and spin splitting", "method": {"name": "r²SCAN", "program": "dft", "known_error": "Its classing of a given order agreed with a second analysis for all 137 antiferromagnets in our tests, so it is as sure as the calculated order and structure."}, "notes": ["The remaining notes are on the crystal's structure and ground state.", "r²SCAN can choose the wrong magnetic order, or give one to a crystal that really has none."], "caution": "The crystal's structure or ground state is in some doubt; see the notes after the results.", "values": {"is_altermagnet": false, "largest_spin_moment_within_a_sphere_μB": 0.48}, "structure": {"cell": {"a": 10.102, "b": 9.009, "c": 4.985}, "sites": [["Ag", "4c", 0, 0.115, 0.25], ["P", "8g", 0.2176, 0.4134, 0.25], ["O", "8e", 0.3452, 0, 0], ["O", "8g", 0.1346, 0.9259, 0.25], ["O", "8g", 0.1655, 0.2589, 0.25]], "relaxed_in": "r²SCAN", "starting_structure": "a calculated one from the Open Quantum Materials Database"}, "ground_state": {"method": "r²SCAN", "program": "dft", "energy_above_hull_meV_per_atom": 0, "magnetic_order": "antiferromagnetic"}, "notes_on_the_results": {"notes": ["In the calculated order, spins are opposed in all of the Ag–Ag pairs at 3.24 Å. The real crystal's pattern can be another.", "It isn't an altermagnet, since a translation takes one spin's atoms to the other's, which makes the two spins' bands the same at every k-point. None of the orders that were searched is one.", "The remaining notes are on the crystal's structure and ground state.", "The crystal's relaxation began in space group C2/c with 18 atoms in the primitive cell, and ended within 0.03 Å of the higher symmetry of space group Cmcm.", "Without a U, the gap in r²SCAN of a compound with moments on an open d shell can be several times too narrow."]}}